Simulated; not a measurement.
{"formula": "IrTe7Br7", "space_group": "P-1", "property": "electric field gradients and quadrupole couplings", "method": {"name": "r²SCAN+rVV10", "program": "dft", "known_error": "These runs use's own PAW data, which differ from the ground state's."}, "notes": ["The gradients are for atoms at rest. Vzz is the tensor's principal value of largest size. A coupling is the size of eQVzz/h, for the isotope's tabulated quadrupole moment Q (Stone, IAEA, INDC(NDS)-0833, 2021). A site's number counts its element's sites in the structure's order.", "Spin–orbit coupling is left out, which can move the gradients at and beside Ir and Te. In our tests it moved some heavy elements' by next to nothing, and Bi's in Bi₂Se₃ by over half.", "The remaining notes are on the crystal's structure and ground state.", "With spin–orbit coupling a gap in r²SCAN+rVV10 is usually too narrow, so it needn't be nearer the real one than the gap without."], "caution": "Some of these results are doubtful; see the notes after them.", "structure": {"cell": {"a": 9.555, "b": 10.178, "c": 11.763, "alpha": 94.17, "beta": 113.55, "gamma": 112.2}, "sites": [["Ir", "2i", 0.083, 0.1511, 0.1615], ["Te", "2i", 0.0693, 0.7567, 0.7247], ["Te", "2i", 0.0676, 0.3473, 0.0245], ["Te", "2i", 0.0768, 0.9451, 0.2933], ["Te", "2i", 0.2174, 0.0497, 0.0328], ["Te", "2i", 0.2336, 0.2924, 0.8903], ["Te", "2i", 0.251, 0.8412, 0.1909], ["Te", "2i", 0.3869, 0.3401, 0.3456], ["Br", "2i", 0.1134, 0.5356, 0.3208], ["Br", "2i", 0.1442, 0.2693, 0.512], ["Br", "2i", 0.2839, 0.0384, 0.7331], ["Br", "2i", 0.3059, 0.7364, 0.965], ["Br", "2i", 0.3968, 0.6877, 0.7147], ["Br", "2i", 0.4276, 0.5569, 0.2135], ["Br", "2i", 0.4465, 0.1474, 0.4842]], "relaxed_in": "r²SCAN+rVV10", "starting_structure": "a calculated one from the Materials Project"}, "values": {"sites": {"Ir": {"Vzz_1e21_V_per_m2": -3.69, "asymmetry": 0.15, "Vzz_axis": "at 26° to its shortest bond (to Te)", "isotope": "191Ir", "quadrupole_coupling_size_MHz": 72.9, "highest_NQR_line_MHz": 36.6}, "Te1": {"Vzz_1e21_V_per_m2": -82.9, "asymmetry": 0.04}, "Te2": {"Vzz_1e21_V_per_m2": -53.2, "asymmetry": 0.64}, "Te3": {"Vzz_1e21_V_per_m2": -49.7, "asymmetry": 0.87}, "Te4": {"Vzz_1e21_V_per_m2": 51.8, "asymmetry": 0.34}, "Te5": {"Vzz_1e21_V_per_m2": -48.3, "asymmetry": 0.77}, "Te6": {"Vzz_1e21_V_per_m2": 39.4, "asymmetry": 0.67}, "Te7": {"Vzz_1e21_V_per_m2": -89.0, "asymmetry": 0.21}, "Br1": {"Vzz_1e21_V_per_m2": 41.1, "asymmetry": 0.05, "isotope": "79Br", "quadrupole_coupling_size_MHz": 307, "highest_NQR_line_MHz": 153}, "Br2": {"Vzz_1e21_V_per_m2": 46.4, "asymmetry": 0.19, "isotope": "79Br", "quadrupole_coupling_size_MHz": 346, "highest_NQR_line_MHz": 174}, "Br3": {"Vzz_1e21_V_per_m2": 27.8, "asymmetry": 0.54, "isotope": "79Br", "quadrupole_coupling_size_MHz": 207, "highest_NQR_line_MHz": 109}, "Br4": {"Vzz_1e21_V_per_m2": -20.0, "asymmetry": 0.86, "isotope": "79Br", "quadrupole_coupling_size_MHz": 149, "highest_NQR_line_MHz": 83.2}, "Br5": {"Vzz_1e21_V_per_m2": 67.8, "asymmetry": 0.11, "isotope": "79Br", "quadrupole_coupling_size_MHz": 506, "highest_NQR_line_MHz": 254}, "Br6": {"Vzz_1e21_V_per_m2": -29.0, "asymmetry": 0.84, "isotope": "79Br", "quadrupole_coupling_size_MHz": 216, "highest_NQR_line_MHz": 120}, "Br7": {"Vzz_1e21_V_per_m2": 34.4, "asymmetry": 0.84, "isotope": "79Br", "quadrupole_coupling_size_MHz": 257, "highest_NQR_line_MHz": 143}}}, "ground_state": {"method": "r²SCAN+rVV10", "program": "dft", "energy_above_hull_meV_per_atom": 4, "magnetic_order": "none"}, "notes_on_the_results": {"notes": ["By Löwdin's projections in the DFT code, Ir's d orbitals hold 8.13 electrons, and dxy + dx²−y² − (dxz + dyz)/2 − dz² is 0.00, with z along the axis of Vzz. These counts move charge from anions to cations, so they compare only between sites with like neighbours, and to about 0.03 electron. A positive imbalance makes Vzz more positive, but uneven p orbitals, which aren't counted, often outweigh it.", "The gradient at Ir is less sure than the known error says.", "Where the asymmetry is near 1, Vzz's sign and axis say little.", "The remaining notes are on the crystal's structure and ground state.", "The ground state's band edges weren't searched for again with spin–orbit coupling, so its gap with that may be too wide.", "In our tests on crystals of molecules, so narrow a gap in r²SCAN+rVV10 was typically 25 to 40% narrower than HSE06's."]}, "run_times": {"this_property": ["r²SCAN+rVV10 single point with electric field gradients (30 atoms, 48 k-points): 30 s on 16 vCPUs (Intel Xeon).", "r²SCAN+rVV10 single point (30 atoms, 48 k-points): 2.1 min on 16 vCPUs (Intel Xeon).", "Together these used 42 vCPU-minutes."]}}